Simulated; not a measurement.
{"formula": "TiV5", "space_group": "Cmmm", "property": "a calculation that gave no result", "of": {"calculation": "magnetocrystalline anisotropy", "settings": {"functional": "r2SCAN", "self-consistent": false}}, "method": {"name": "magnetocrystalline anisotropy, for the crystal as relaxed in r²SCAN", "program": "dft"}, "notes": ["The remaining notes are on the crystal's structure and ground state.", "r²SCAN can give a metal moments that are too large, or that the real one lacks, and can choose the wrong order.", "r²SCAN's large moments on V made several metals' volumes over 5% too large in our tests."], "structure": {"cell": {"a": 4.322, "b": 12.985, "c": 3.06}, "sites": [["Ti", "2a", 0, 0, 0], ["V", "2c", 0.5, 0, 0.5], ["V", "4i", 0, 0.3333, 0], ["V", "4j", 0, 0.1741, 0.5]], "relaxed_in": "r²SCAN", "starting_structure": "a calculated one from the Alexandria database"}, "ground_state": {"method": "r²SCAN", "program": "dft", "energy_above_hull_meV_per_atom": 18, "magnetic_order": "antiferromagnetic"}, "notes_on_the_results": {"notes": ["The anisotropy is not settled, since the spins' response to spin–orbit coupling comes out unstable. An unstable response may be the method's fault, or the calculated collinear order may be no minimum."]}, "run_times": {"this_calculation": ["r²SCAN single point with force-theorem magnetic anisotropy, stopped by an error, 3 runs (12 atoms, 243 k-points, spin-polarised): 43 s to 2.2 min each on 16 vCPUs, summing to 4.1 min."]}}